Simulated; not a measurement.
{"formula": "NaCuPuS3", "space_group": "Cmcm", "property": "effective masses", "method": {"name": "r²SCAN without spin–orbit coupling or phonons, as the bare bands' conductivity masses, averaged over each edge's carriers at 300 K", "program": "The DFT code and BoltzTraP2 26.3.1", "known_error": "We have no test on magnets or on bands as narrow as its electrons', whose masses depend strongly on the functional, and whose real carriers often hop as small polarons."}, "notes": ["A carrier's mass is the harmonic mean over directions.", "The distance to the next band is the least at one k-point, among the states within 0.1 eV of the edge.", "A density-of-states mass is that of one band with both spins which would hold as many carriers.", "The moments are held in their order, which a real crystal may have lost at 300 K. Another order, even of nearly the same energy, can halve or double a heavy mass.", "Values are capped at 50 mₑ. A heavier mass is only rough, and the interpolation's noise can make it far too light.", "In reality an actinide's 5f bands are much changed by spin–orbit coupling and by correlation, which are left out, so the figures for any edge that is made of them are only a rough guide.", "Coordinates of k are in the reciprocal axes of the conventional cell.", "The remaining notes are on the crystal's structure and ground state.", "A partly filled 5f shell has several states in r²SCAN, and a calculation can end in one that is up to 0.1 eV per atom above the lowest, with another gap and another ranking of the magnetic orders.", "r²SCAN puts the filled 5f levels of plutonium too high and the empty ones too low, so the real gap may be much wider than r²SCAN's.", "r²SCAN can choose the wrong magnetic order, or give one to a crystal that really has none."], "caution": "Some of these results are doubtful; see the notes after them.", "structure": {"cell": {"a": 3.936, "b": 12.702, "c": 10.323}, "sites": [["Na", "4c", 0, 0.2509, 0.25], ["Cu", "4c", 0, 0.5289, 0.25], ["Pu", "4a", 0, 0, 0], ["S", "4c", 0, 0.9253, 0.25], ["S", "8f", 0, 0.3676, 0.5704]], "relaxed_in": "r²SCAN", "starting_structure": "a calculated one from the Alexandria database"}, "values": {"electron_mass_mₑ": 7.4, "electron_masses_by_direction_mₑ": {"along a": 4.2, "along c": 5.9, "along b": "over 50"}, "electron_density_of_states_mass_mₑ": 6.9, "effective_density_of_conduction_states_at_300_K_per_cm3": 4.5e+20, "conduction_bottom_at": "zone-boundary point k = (0.5, 0.5, 0)", "distance_to_the_next_conduction_band_of_its_spin_eV": 0.0, "distance_to_the_conduction_bottom_of_the_other_spin_eV": 1.31, "hole_mass_mₑ": 2.6, "hole_masses_by_direction_mₑ": {"along c": 1.3, "along a": 4.7, "along b": 6.8}, "hole_density_of_states_mass_mₑ": 2.3, "effective_density_of_valence_states_at_300_K_per_cm3": 8.5e+19, "valence_top_at": "Γ", "distance_to_the_next_valence_band_of_its_spin_eV": 0.18, "distance_to_the_valence_top_of_the_other_spin_eV": 0.48}, "ground_state": {"method": "r²SCAN", "program": "dft", "energy_above_hull_meV_per_atom": 0, "magnetic_order": "ferromagnetic", "kind_of_order_is_decided_in_this_method": false}, "notes_on_the_results": {"notes": ["Electrons, whose edge lies at the zone-boundary point k = (0.5, 0.5, 0): 4.24 mₑ along a, 5.86 along c and 740 along b, with a harmonic mean of 7.36. Their density-of-states mass, that of one band with both spins which would hold as many carriers as all their valleys do, is 6.87 mₑ. At the edge's own wavevector, the next band of its spin lies 0.13 eV higher. Among the states within 0.1 eV of the edge, that vertical distance falls to zero. The other spin's edge lies about 1.31 eV higher.", "HSE06 puts the conduction bottom near k = (0.33, 1, 0), so the electrons' masses may differ from these.", "The gap of these bands, 0.20 eV, is well under HSE06's, 1.18, so their edges may be other states than the real ones, or have other shapes.", "A check of the slopes at some points suggests that the interpolation makes the electrons about 8% too light.", "The remaining notes are on the crystal's structure and ground state.", "The ground state's moments on plutonium are the spins alone, without the orbital moments that spin–orbit coupling brings. The real moments on plutonium, and their order, may be quite different, or they may vanish.", "The magnetic order is undecided, since the lowest states are too close to rank with confidence."]}, "run_times": {"this_property": ["r²SCAN single point with band energies, 5 runs (12 atoms, 180 k-points, spin-polarised): from 46 s (bands at 273 k-points) to 2.4 min (bands at 320 k-points) on 16 vCPUs, summing to 8.2 min.", "BoltzTraP2, band interpolation and Boltzmann transport (12 atoms, 11 bands, 535 irreducible k-points): 6 s on 4 vCPUs (AMD EPYC).", "Together these used 2.2 vCPU-hours."]}}